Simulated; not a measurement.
{"formula": "CaV2O4", "space_group": "P1", "property": "band gap", "method": {"name": "HSE06, without phonons or spin–orbit coupling", "program": "dft", "known_error": "In our tests on seven magnetic oxides of Ti or V, HSE06's gap was 0.9 to 2.2 eV wider than the measured one."}, "notes": ["The least direct gap is taken within one spin.", "HSE06's band edges were sought on its k-mesh, at points where the ground state's bands lie at or near their edges, and where its own levels pointed to a narrower gap. So a place that symmetry doesn't fix is usually taken from those bands, and is only rough.", "HSE06 can hold up moments and open a false gap in a compound that is really a metal, as many with one d electron or a mixed valence are.", "Coordinates of k are in the reciprocal axes of the conventional cell.", "The remaining notes are on the crystal's structure and ground state.", "r²SCAN+U can choose the wrong magnetic order, or give one to a crystal that really has none.", "With a U, an order of the d orbitals can distort a crystal far more than it really does."], "caution": "The crystal's structure or ground state is in some doubt; see the notes after the results.", "structure": {"cell": {"a": 6.142, "b": 6.159, "c": 15.244, "alpha": 88.45, "beta": 88.16, "gamma": 61.77}, "sites": [["Ca", "1a", 0, 0, 0], ["Ca", "1a", 0.0008, 0.0048, 0.2439], ["Ca", "1a", 0.3387, 0.3363, 0.3339], ["Ca", "1a", 0.341, 0.3384, 0.956], ["Ca", "1a", 0.3427, 0.344, 0.5823], ["Ca", "1a", 0.6776, 0.6794, 0.6668], ["V", "1a", 0.0036, 0.4997, 0.1257], ["V", "1a", 0.0116, 0.0104, 0.6178], ["V", "1a", 0.1727, 0.1753, 0.7859], ["V", "1a", 0.1744, 0.6892, 0.7877], ["V", "1a", 0.341, 0.8409, 0.4552], ["V", "1a", 0.4949, 0.0066, 0.1254], ["V", "1a", 0.4982, 0.504, 0.1257], ["V", "1a", 0.6701, 0.6694, 0.2908], ["V", "1a", 0.6745, 0.6794, 0.9106], ["V", "1a", 0.6848, 0.1762, 0.7855], ["V", "1a", 0.8388, 0.3422, 0.4556], ["V", "1a", 0.8404, 0.8399, 0.4554], ["O", "1a", 0.0112, 0.5116, 0.8584], ["O", "1a", 0.0208, 0.9982, 0.3894], ["O", "1a", 0.1415, 0.1671, 0.5291], ["O", "1a", 0.1503, 0.7266, 0.5371], ["O", "1a", 0.1791, 0.1853, 0.0625], ["O", "1a", 0.1908, 0.6357, 0.059], ["O", "1a", 0.2932, 0.8879, 0.7104], ["O", "1a", 0.3251, 0.3317, 0.1941], ["O", "1a", 0.3542, 0.3402, 0.7274], ["O", "1a", 0.3857, 0.802, 0.2009], ["O", "1a", 0.4993, 0.5259, 0.8556], ["O", "1a", 0.5156, 0.0104, 0.8612], ["O", "1a", 0.534, 0.95, 0.3745], ["O", "1a", 0.5396, 0.5174, 0.3832], ["O", "1a", 0.6345, 0.1942, 0.0594], ["O", "1a", 0.6585, 0.6841, 0.5226], ["O", "1a", 0.6728, 0.6763, 0.0358], ["O", "1a", 0.7187, 0.142, 0.5301], ["O", "1a", 0.7958, 0.3933, 0.2037], ["O", "1a", 0.8032, 0.8121, 0.1971], ["O", "1a", 0.8689, 0.2911, 0.7043], ["O", "1a", 0.8842, 0.8599, 0.7108], ["O", "1a", 0.9591, 0.5399, 0.3822], ["O", "1a", 0.996, 0.0243, 0.8537]], "relaxed_in": "r²SCAN+U (U = 1 eV on V)", "starting_structure": "a calculated one from the Materials Project"}, "values": {"band_gap_eV": 2.11, "gap_type": "indirect", "valence_top_at": "zone-boundary point k = (0.5, 0.5, 0)", "conduction_bottom_at": "near k = (0.14, 0.32, −0.39)", "least_direct_gap_eV": 2.17, "least_direct_gap_at": "zone-boundary point k = (0.5, 0.5, 0)", "sizes_of_the_largest_moments_within_atomic_spheres_μB": {"V": 1.56}}, "measured": ["Measured on CaV2O4 (Pnma): optical gap 0.07 eV (onset of optical conductivity, optical conductivity from reflectivity).", "Measured on CaV2O4 (calcium ferrite type, Pnma): optical gap 0.07 eV (polycrystal, onset of interband conductivity, optical conductivity).", "Measured on CaV2O4 (calcium ferrite type, Pnma): optical gap 0.07 eV (polycrystal, optical conductivity).", "Measured on CaV2O4 (antiferromagnetic low-temperature phase, P21/c): ordered moment 1.06 μB (for V, neutron powder diffraction)."], "ground_state": {"method": "r²SCAN+U", "program": "dft", "energy_above_hull_meV_per_atom": 85, "band_gap_eV": 0.7, "magnetic_order": "ferrimagnetic", "kind_of_order_is_decided_in_this_method": false}, "notes_on_the_results": {"notes": ["Both edges belong to the majority spin.", "The remaining notes are on the crystal's structure and ground state.", "The crystal's relaxation began in space group Cm with 42 atoms in the primitive cell, and didn't keep that symmetry.", "The crystal lies 85 meV per atom above another structure of this formula, one from the Materials Project in space group P2_1/c.", "The magnetic order is undecided, since the lowest states are too close to rank with confidence."]}, "run_times": {"this_property": ["HSE06 single point with band energies (42 atoms, 24 k-points, bands at 6 k-points, spin-polarised): 5.3 min on 32 vCPUs (AMD EPYC)."]}}